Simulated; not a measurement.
{"formula": "SrCaY2Te4", "space_group": "P2/m", "property": "electric field gradients and quadrupole couplings", "method": {"name": "r²SCAN+rVV10", "program": "dft", "known_error": "In our tests on 74 crystals, 83 quadrupole couplings of various elements lay typically 10% from the measured ones, and within 25% four times in five, though small ones can be far off."}, "notes": ["The gradients are for atoms at rest. Vzz is the tensor's principal value of largest size. A coupling is the size of eQVzz/h, for the isotope's tabulated quadrupole moment Q (Stone, IAEA, INDC(NDS)-0833, 2021). A site's number counts its element's sites in the structure's order.", "Spin–orbit coupling is left out, which can move the gradients at and beside Te. In our tests it moved some heavy elements' by next to nothing, and Bi's in Bi₂Se₃ by over half."], "values": {"sites": {"Sr": {"Vzz_1e21_V_per_m2": -0.31, "asymmetry": 0.64, "isotope": "87Sr", "quadrupole_coupling_size_MHz": 2.29, "highest_NQR_line_MHz": 0.369}, "Ca": {"Vzz_1e21_V_per_m2": -0.07, "asymmetry": 0.42, "Vzz_axis": "at 48° to its shortest bond (to Te)", "isotope": "43Ca", "quadrupole_coupling_size_MHz": 0.073, "highest_NQR_line_MHz": 0.015}, "Y1": {"Vzz_1e21_V_per_m2": -0.4, "asymmetry": 0.47}, "Y2": {"Vzz_1e21_V_per_m2": -0.52, "asymmetry": 0.19}, "Te1": {"Vzz_1e21_V_per_m2": -3.49, "asymmetry": 0.17}, "Te2": {"Vzz_1e21_V_per_m2": 3.34, "asymmetry": 0.08}}}, "structure": {"cell": {"a": 7.656, "b": 4.419, "c": 7.806, "beta": 109.03}, "sites": [["Sr", "1a", 0, 0, 0], ["Ca", "1e", 0.5, 0.5, 0], ["Y", "1f", 0, 0.5, 0.5], ["Y", "1g", 0.5, 0, 0.5], ["Te", "2m", 0.2523, 0, 0.7411], ["Te", "2n", 0.2595, 0.5, 0.2629]], "relaxed_in": "r²SCAN+rVV10", "starting_structure": "a calculated one from the Alexandria database"}, "ground_state": {"method": "r²SCAN+rVV10", "program": "dft", "energy_above_hull_meV_per_atom": 38, "magnetic_order": "none"}, "notes_on_the_results": {"notes": ["At Sr, Y1, Y2, Te1 and Te2, a coarser mesh of k-points may change the gradient by up to a quarter, or by 0.04 × 10²¹ V/m² where it is small."]}, "run_times": {"this_property": ["r²SCAN+rVV10 single point with electric field gradients, 2 runs (8 atoms): 25 s (770 k-points) and 33 s (1,620 k-points) on 16 vCPUs (AMD EPYC)."]}}